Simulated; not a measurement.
{"formula": "Zr6RhPt", "space_group": "I4/mmm", "property": "orbital make-up of the electronic states", "method": {"name": "r²SCAN, with Löwdin's projections of the states", "program": "our DFT code", "known_error": "In our tests on 61 crystals, our DFT code and VASP agreed within 0.05 eV on a centre and 1 point on a share nine times in ten, but another choice of orbitals often changes a share by 10 to 60% of itself, and typically moves a centre by 0.1 eV, or by 0.3 for an early metal's d and 0.7 for a metal's p."}, "notes": ["Our DFT code projects the states on free atoms' orbitals, made orthogonal by Löwdin's method, and our own script averages over energy, so counts and shares are approximate.", "A shell's centre is the mean energy of the middle 80% of its filled states, over all its element's atoms, and its marks are the means around their 10% and 90% points. Its count includes its share of the bonds, so a formally empty shell has one too.", "Energies are from the Fermi level, and states are counted down to −12 eV, or −17 for Zr 4d. A shell may have gaps between its marks, so its centre is a mean and needn't be a level. Weight in a distant band can pull a mark far out, and the centre too.", "Densities of states are of both spins, and are converged to about 5%, except beside narrow peaks and in dips. Those at the Fermi level are averaged over about 0.1 eV, so beside a steep edge they take in its tail.", "The rest of the states lies in shells that aren't named, such as most elements' outer s, or in no orbital, as between the atoms. Most metals' empty p shells aren't projected on, so their neighbours' counts and shares take in part of that weight.", "These states are calculated without spin–orbit coupling, which would split Pt 5d."], "values": {"filled_shells": {"Zr 4d": {"electrons_per_atom": 3.1, "centre_eV": -1.64, "lower_mark_eV": -4.0, "upper_mark_eV": -0.3}, "Rh 4d": {"electrons_per_atom": 8.3, "centre_eV": -2.8, "lower_mark_eV": -4.0, "upper_mark_eV": -1.1}, "Pt 5d": {"electrons_per_atom": 8.9, "centre_eV": -4.16, "lower_mark_eV": -4.7, "upper_mark_eV": -2.1}}, "states_at_the_fermi_level_per_eV_per_atom": 0.77, "mean_states_per_eV_per_atom_in_ranges_from_the_fermi_level": {"−1.5 to 0 eV": 1.13, "−0.3 to 0 eV": 0.89, "0 to 0.3 eV": 0.79, "0 to 1.5 eV": 1.06}, "shares_at_the_fermi_level_percent": {"Zr 4d": 76, "Rh 4d": 5, "Pt 5d": 3, "the rest": 15}, "states_at_the_fermi_level_per_eV_per_atom_of_its_element": {"Zr 4d": 0.78, "Rh 4d": 0.33, "Pt 5d": 0.21}}, "structure": {"cell": {"a": 4.723, "c": 14.673}, "sites": [["Zr", "4e", 0, 0, 0.2492], ["Zr", "8g", 0, 0.5, 0.1104], ["Rh", "2a", 0, 0, 0], ["Pt", "2b", 0, 0, 0.5]], "relaxed_in": "r²SCAN", "starting_structure": "a calculated one from the Alexandria database"}, "ground_state": {"method": "r²SCAN", "program": "our DFT code", "energy_above_hull_meV_per_atom": 43, "magnetic_order": "none"}, "notes_on_the_results": {"notes": ["Within 1.5 eV of the Fermi level the density of states, per eV and atom and averaged over about 0.1 eV, is highest (1.77) at +1.25 eV. Within 1.5 eV of the Fermi level it is lowest (0.68) at +0.70 eV."]}, "run_times": {"this_property": ["Our DFT code, r²SCAN single point with density of states (8 atoms, 8×8×8 k-mesh, 15×15×15 k-mesh for the density of states): 23 s on 16 vCPUs (AMD EPYC)."]}}